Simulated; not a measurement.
{"material": "amorphous TiO₂", "defect": "Rh in place of Ti", "method": "These results are calculated by density functional theory, in the hybrid HSE06 unless a key names another functional. The film is modelled by 6 periodic cells, with no surface, which were chosen from 8 for a low energy and a wide gap. First the learned potential PET-MAD-S 1.6 quenched them from the melt at about 50 K/ps, with springs to keep hot anions from pairing. r²SCAN then aged each by keeping whichever of over 100 local disturbances lowered it, and r²SCAN+rVV10 relaxed it to zero stress. Plain r²SCAN then relaxed its atoms once more. Each site is a random Ti atom of a cell. The film only relaxes about the defect, and isn't melted or annealed with it, so an impurity that was there during growth may be bonded otherwise. Our plane-wave PAW DFT code relaxed each charge at fixed volume and spin, first in r²SCAN (500 eV) from distorted starts and from the neighbouring charges' structures, and then in HSE06 (450 eV) from the best of those, at Γ. Spin–orbit coupling and zero-point motion are left out. Charged cells have Kumagai and Oba's correction, and vertical levels that of Gake et al., both in our own code, with the film's dielectric constants from perturbation theory in r²SCAN, at Γ in one to three of its cells.", "known_error": "In our tests, mostly on vacancies, H and main-group guests in oxides and nitrides, a site's thermodynamic level in HSE06 moved by 0.05 eV in VASP at the same structures (root mean square), by 0.2 in a cell four times as large, and by 0.2 with 60% more starts, which moved a mean of six sites by 0.1. Most hardly moved, and a few by 1 eV or more. Those starts moved HSE06's vertical levels by 0.4 eV, and formation energies in both HSE06 and r²SCAN by 0.2, apart from two sites in Si₃N₄. Where we compared them, HSE06's gaps of such cells lay from about 1.5 eV under measured ones (SiO₂ and AlN) to about 1 over (Nb₂O₅), so whether a level near an edge is in a real film's gap isn't settled.", "check_against_measurements": "In HSE06, eleven vertical levels in amorphous oxides were 0.9 eV from measured absorption, photoemission and detrapping energies (root mean square), which misses our bar of 0.6, though an absorption also has the attraction that these leave out. The error in a change was 1.2 eV, against 2.1 for predicting none. HSE06's thermodynamic levels in two silicate glasses failed against redox potentials in melts: under 80% of pairs were in order, and changes were worse than predicting none. A melt compensates each charge and these cells don't, and the errors follow the defect's charge, by about 1 eV for each unit.", "definitions": "A level is the Fermi level at which two relaxed charges are equal in energy, whatever barrier lies between them. A vertical level keeps the atoms of its first charge, and has no attraction between electron and hole. Each method's edges are its own highest filled and lowest empty levels of the same cell with nothing added. They can be tail states, and they and the film's own traps can lie on the miscoordinated atoms that a fast quench leaves. U is the level at which a charge gains an electron less that at which it loses one. It is given only at sites where every carrier is on or beside the defect, and the spin on the Rh changes in both steps with no bond between anions made or broken, so its mean needn't be the difference of the mean levels. A carrier counts as spread if under about half of it lies in a sphere of 15 atoms' volume. So small a cell can't hold a shallow, hydrogen-like state. A state with no unpaired electron is spin-restricted. Each method has its own state of each charge, which is the lowest that it found, except that one with a spread carrier has to be 0.7 eV lower to count, and one with a carrier trapped elsewhere 0.5 eV. Charges that weren't tried can be lower, as the film itself can trap further carriers. A bond is any contact within 0.45 Å of the covalent radii's sum that no third atom bridges at over 80°. Formation energies have the Fermi level at the method's own valence edge, and exchange atoms with fcc Rh and ω-Ti. They leave out what the glass itself gained, where undoing the defect shows a gain. If the Rh held all the change, its formal valence would be the charge plus 4. An atom's spin or share is that in its Voronoi cell.", "charges_tried": ["+1", "0", "−1", "−2", "−3"], "site": "6 of 6", "place_angstrom": [2.75, 8.54, 6.1], "bonds_of_the_Ti_that_was_there_in_r2scan": "O at 1.77, O at 1.89, O at 1.95, O at 1.97, O at 2.03, O at 2.23 Å", "the_host_cells_atoms_by_number_of_bonds_in_r2scan": {"O": {"2": 15, "3": 45, "4": 12}, "Ti": {"5": 8, "6": 23, "7": 5}}, "structure_before_relaxing_made_from_the_r2scan_host": {"lattice_angstrom": [[10.582, -0.169, -0.152], [-0.168, 10.951, 0.12], [-0.153, 0.122, 10.548]], "positions_angstrom": {"O1": [-0.01, 3.15, 8.22], "O2": [9.37, 5.27, 8.88], "O3": [4.66, -0.02, 1.69], "O4": [3.52, 3.83, 6.7], "O5": [1.16, 2.45, 2.52], "O6": [7.96, 3.39, 7.78], "O7": [9.93, 7.89, 6.51], "O8": [0.43, 7.26, 8.75], "O9": [1.83, 9.92, 9.15], "O10": [1.32, 9.81, 6.56], "O11": [4.61, 10.17, 10.16], "O12": [5.74, 5.97, 4.16], "O13": [5.62, 3.78, 8.56], "O14": [8.03, 3.57, 0.27], "O15": [0.67, 0.61, 4.63], "O16": [9.16, 1.46, 3.09], "O17": [7.42, 1.65, 5.21], "O18": [1.47, 5.74, 0.22], "O19": [4.72, 2.76, 0.78], "O20": [10.18, -0.33, 0.87], "O21": [1.76, 2.77, 5.14], "O22": [5.36, 8.09, 8.54], "O23": [0.26, 4.29, 3.61], "O24": [9.64, 9.71, 8.53], "O25": [5.68, 10.99, 4.35], "O26": [4.63, 3.5, 3.89], "O27": [6.1, 4.71, 1.46], "O28": [6.47, 1.17, 0.17], "O29": [2.71, 4.11, 1.88], "O30": [10.23, 8.82, 3.35], "O31": [8.55, 1.42, 9.38], "O32": [7.33, 10.29, 2.22], "O33": [3.77, 10.02, 7.43], "O34": [6.11, 7.77, 0.71], "O35": [7.59, 6.44, 2.45], "O36": [2.42, 8.8, 2.45], "O37": [0.41, 1.0, 9.59], "O38": [1.6, 11.02, 2.26], "O39": [7.51, 7.66, 5.13], "O40": [1.88, 4.78, 8.23], "O41": [8.64, 7.13, 0.03], "O42": [3.81, 5.35, 9.89], "O43": [2.73, 7.62, 7.74], "O44": [9.64, 6.5, 4.27], "O45": [8.19, 5.31, 6.35], "O46": [0.36, 5.3, 6.32], "O47": [4.0, 1.53, 8.75], "O48": [7.36, 9.68, 10.12], "O49": [9.75, 5.23, 1.09], "O50": [1.84, 1.57, 7.21], "O51": [6.51, 9.68, 6.74], "O52": [2.88, 5.04, 4.55], "O53": [3.11, 10.13, 4.9], "O54": [6.7, 5.86, 9.69], "O55": [5.56, 5.92, 6.8], "O56": [6.58, 1.99, 2.82], "O57": [8.51, 10.13, 4.84], "O58": [3.34, 1.38, 3.77], "O59": [4.65, 8.32, 5.73], "O60": [1.79, 7.45, 5.09], "O61": [7.66, 7.31, 7.89], "O62": [5.93, 3.48, 5.94], "O63": [0.57, 8.12, 0.8], "O64": [5.29, 8.68, 2.81], "O65": [2.96, 7.82, 10.3], "O66": [0.15, 3.09, 0.41], "O67": [2.66, 1.29, 0.13], "O68": [7.97, 4.11, 4.16], "O69": [9.87, 2.75, 5.64], "O70": [4.68, 1.25, 6.09], "O71": [1.31, 6.26, 2.64], "O72": [4.0, 6.35, 1.9], "Ti73": [6.78, 5.05, 8.0], "Ti74": [7.83, 5.43, 0.76], "Ti75": [2.17, 0.76, 5.47], "Ti76": [6.95, 7.91, 9.56], "Ti77": [10.16, 6.58, 10.28], "Ti78": [2.37, 7.3, 1.41], "Ti79": [5.65, 1.98, 4.56], "Ti80": [6.58, 2.72, 1.18], "Ti81": [0.74, 4.36, 1.75], "Ti82": [4.63, 4.91, 5.28], "Ti83": [11.09, 9.3, 1.92], "Ti84": [7.84, 5.87, 4.22], "Ti85": [0.95, 1.36, 0.87], "Ti86": [4.27, 4.63, 0.94], "Ti87": [-0.04, 2.32, 4.13], "Ti88": [3.79, 9.01, 8.99], "Ti89": [0.86, 6.01, 4.39], "Ti90": [5.02, 10.27, 5.98], "Ti91": [7.78, 0.33, 3.63], "Ti92": [4.69, 2.73, 7.41], "Ti93": [8.13, 3.26, 5.85], "Ti94": [9.2, 3.14, 9.23], "Ti95": [3.24, 10.59, 3.04], "Ti96": [9.7, 6.07, 7.18], "Ti97": [6.29, 7.83, 6.63], "Ti98": [2.78, 3.29, 3.62], "Ti99": [9.21, 8.47, 4.88], "Ti100": [4.68, 1.02, -0.04], "Ti101": [2.35, 6.23, 9.11], "Ti102": [1.21, 3.59, 6.98], "Ti103": [0.48, 9.05, 8.02], "Ti104": [9.09, -0.21, 9.76], "Ti105": [2.06, 0.79, 8.9], "Ti106": [5.65, 6.99, 2.47], "Ti107": [5.99, 9.63, 1.24], "Rh108": [2.75, 8.54, 6.1]}}, "gap_in_hse06_ev": 4.19, "gap_in_r2scan_ev": 2.93, "levels": [{"charges": "+1/0", "above_valence_edge_in_hse06_ev": 1.45, "below_conduction_edge_in_hse06_ev": 2.74, "above_valence_edge_in_r2scan_ev": 0.89}, {"charges": "0/−1", "above_valence_edge_in_hse06_ev": 1.73, "below_conduction_edge_in_hse06_ev": 2.46, "above_valence_edge_in_r2scan_ev": 1.19}, {"charges": "−1/−2", "above_valence_edge_in_hse06_ev": 3.39, "below_conduction_edge_in_hse06_ev": 0.8, "above_valence_edge_in_r2scan_ev": 2.55}, {"charges": "−2/−3", "above_valence_edge_in_hse06_ev": 3.21, "below_conduction_edge_in_hse06_ev": 0.98, "above_valence_edge_in_r2scan_ev": 2.31}, {"charges": "−1/−3", "above_valence_edge_in_hse06_ev": 3.3, "below_conduction_edge_in_hse06_ev": 0.89, "above_valence_edge_in_r2scan_ev": 2.43}], "vertical_levels": [{"from_charge": "+1", "to_charge": "0", "above_valence_edge_in_hse06_ev": 2.57, "below_conduction_edge_in_hse06_ev": 1.62}, {"from_charge": "0", "to_charge": "+1", "above_valence_edge_in_hse06_ev": 0.42, "below_conduction_edge_in_hse06_ev": 3.77}, {"from_charge": "0", "to_charge": "−1", "above_valence_edge_in_hse06_ev": 2.49, "below_conduction_edge_in_hse06_ev": 1.69}, {"from_charge": "−1", "to_charge": "0", "above_valence_edge_in_hse06_ev": 0.98, "below_conduction_edge_in_hse06_ev": 3.2}, {"from_charge": "−2", "to_charge": "−1", "above_valence_edge_in_hse06_ev": 1.47, "below_conduction_edge_in_hse06_ev": 2.72}, {"from_charge": "−2", "to_charge": "−3", "above_valence_edge_in_hse06_ev": 4.26, "below_conduction_edge_in_hse06_ev": -0.08, "notes_on_hse06": ["Here it lies within the conduction band."]}, {"from_charge": "−3", "to_charge": "−2", "above_valence_edge_in_hse06_ev": 1.97, "below_conduction_edge_in_hse06_ev": 2.21}], "u_by_charge_in_hse06_ev": {"0": 0.28, "−1": 1.66, "−2": -0.18}, "states_in_hse06": [{"charge": "+1", "unpaired_electrons": 2, "carriers": "on or beside the defect", "lowest_of_the_charges_tried_at_fermi_levels": "below 1.45 eV", "formation_energy_in_r2scan_ev": 7.26, "correction_included_in_hse06_ev": 0.11, "bonds_of_the_added_Rh": "O at 1.77, O at 1.95, O at 1.97, O at 1.98, O at 1.98, O at 2.01 Å", "atoms_with_most_spin": [{"atom": "Rh108", "spin": 0.93}, {"atom": "O60", "spin": 0.83, "from_the_added_atom_angstrom": 1.8, "bonds": "Rh at 1.77, Ti at 2.14 Å"}], "other_minima": [{"uncorrected_energy_over_this_in_hse06_ev": 0.53, "unpaired_electrons": 0}], "unpaired_electrons_tried_in_either_method": [0, 2, 4], "starts": {"HSE06": 6, "r²SCAN": 16}, "largest_force_ev_per_angstrom": 0.012, "relaxed_positions_of_atoms_that_moved_over_0.15_angstrom": {"O60": [1.91, 7.51, 5.16], "Ti89": [0.71, 5.93, 4.35], "Rh108": [2.8, 8.68, 6.15]}}, {"charge": "0", "unpaired_electrons": 1, "carriers": "on or beside the defect", "lowest_of_the_charges_tried_at_fermi_levels": "above 1.45 eV and below 1.73 eV", "formation_energy_in_r2scan_ev": 8.14, "bonds_of_the_added_Rh": "O at 1.91, O at 1.95, O at 1.96, O at 1.97, O at 1.98, O at 2.02 Å", "atoms_with_most_spin": [{"atom": "Rh108", "spin": 0.62}, {"atom": "O60", "spin": 0.13, "from_the_added_atom_angstrom": 1.9, "bonds": "Ti at 1.75, Rh at 1.91 Å"}, {"atom": "O10", "spin": 0.11, "from_the_added_atom_angstrom": 2.0, "bonds": "Ti at 1.85, Rh at 1.95, Ti at 2.27 Å"}], "unpaired_electrons_tried_in_either_method": [1, 3, 5], "starts": {"HSE06": 1, "r²SCAN": 10}, "largest_force_ev_per_angstrom": 0.013, "relaxed_positions_of_atoms_that_moved_over_0.15_angstrom": {"O43": [2.85, 7.51, 7.81], "Ti89": [1.0, 6.06, 4.45], "Rh108": [2.8, 8.7, 6.18]}}, {"charge": "−1", "unpaired_electrons": 0, "carriers": "on or beside the defect", "lowest_of_the_charges_tried_at_fermi_levels": "above 1.73 eV and below 3.30 eV", "formation_energy_in_r2scan_ev": 9.33, "correction_included_in_hse06_ev": -0.04, "bonds_of_the_added_Rh": "O at 1.97, O at 1.98, O at 2.00, O at 2.02, O at 2.02, O at 2.04 Å", "other_minima": [{"uncorrected_energy_over_this_in_hse06_ev": 1.21, "unpaired_electrons": 2}], "unpaired_electrons_tried_in_either_method": [0, 2, 4], "starts": {"HSE06": 2, "r²SCAN": 12}, "largest_force_ev_per_angstrom": 0.015, "relaxed_positions_of_atoms_that_moved_over_0.15_angstrom": {"O10": [1.18, 9.93, 6.57], "O43": [2.88, 7.5, 7.83], "Ti89": [1.04, 6.09, 4.48], "Rh108": [2.79, 8.75, 6.23]}}, {"charge": "−2", "unpaired_electrons": 1, "carriers": "on or beside the defect", "formation_energy_in_r2scan_ev": 11.88, "correction_included_in_hse06_ev": -0.03, "bonds_of_the_added_Rh": "O at 1.96, O at 2.04, O at 2.04, O at 2.04, O at 2.21, Ti at 2.95 Å", "atoms_with_most_spin": [{"atom": "Rh108", "spin": 0.76}], "unpaired_electrons_tried_in_either_method": [1, 3], "starts": {"HSE06": 1, "r²SCAN": 11}, "largest_force_ev_per_angstrom": 0.034, "relaxed_positions_of_atoms_that_moved_over_0.15_angstrom": {"O1": [-0.06, 3.1, 8.06], "O2": [9.54, 5.28, 8.81], "O4": [3.45, 4.06, 6.66], "O7": [10.1, 8.1, 6.45], "O9": [1.94, 9.78, 9.22], "O10": [1.12, 10.71, 7.11], "O11": [4.66, 10.03, 10.21], "O13": [5.36, 3.58, 8.56], "O24": [9.63, 9.6, 8.69], "O40": [1.84, 4.69, 8.46], "O43": [2.98, 7.36, 7.82], "O47": [4.08, 1.28, 8.76], "O50": [2.28, 1.98, 7.31], "O53": [2.87, 10.2, 4.94], "O54": [6.79, 5.74, 9.55], "O59": [4.87, 8.35, 5.65], "O61": [7.89, 7.46, 7.89], "O64": [5.36, 8.55, 2.78], "O69": [9.72, 2.74, 5.51], "Ti73": [6.53, 4.78, 8.0], "Ti75": [2.08, 0.85, 5.55], "Ti89": [0.99, 6.08, 4.48], "Ti92": [4.32, 2.64, 7.36], "Ti102": [1.34, 3.8, 7.05], "Ti103": [0.49, 9.2, 8.05], "Ti105": [2.09, 0.68, 8.73], "Rh108": [2.77, 8.65, 6.26]}}, {"charge": "−3", "unpaired_electrons": 0, "carriers": "on or beside the defect", "lowest_of_the_charges_tried_at_fermi_levels": "above 3.30 eV", "formation_energy_in_r2scan_ev": 14.19, "correction_included_in_hse06_ev": 0.06, "bonds_of_the_added_Rh": "O at 1.96, O at 2.01, O at 2.04, O at 2.10, O at 2.44, Ti at 2.51 Å", "other_minima": [{"uncorrected_energy_over_this_in_hse06_ev": 0.71, "unpaired_electrons": 2, "carriers": "some trapped elsewhere in the film"}], "unpaired_electrons_tried_in_either_method": [0, 2, 4], "starts": {"HSE06": 2, "r²SCAN": 15}, "largest_force_ev_per_angstrom": 0.013, "relaxed_positions_of_atoms_that_moved_over_0.15_angstrom": {"O1": [-0.07, 3.13, 8.07], "O2": [9.53, 5.33, 8.81], "O4": [3.47, 4.14, 6.66], "O7": [10.06, 8.09, 6.43], "O8": [0.55, 7.36, 8.75], "O9": [1.99, 9.82, 9.21], "O10": [1.1, 10.94, 7.2], "O11": [4.7, 10.03, 10.2], "O13": [5.36, 3.61, 8.55], "O22": [5.51, 8.07, 8.52], "O40": [1.84, 4.72, 8.48], "O43": [3.0, 7.35, 7.84], "O47": [4.11, 1.29, 8.78], "O50": [2.34, 2.1, 7.38], "O53": [2.82, 10.24, 4.98], "O54": [6.8, 5.75, 9.55], "O58": [3.41, 1.48, 3.66], "O59": [4.94, 8.37, 5.59], "O61": [7.92, 7.46, 7.88], "O62": [5.78, 3.48, 6.0], "O64": [5.37, 8.54, 2.78], "O69": [9.7, 2.72, 5.52], "O70": [4.49, 1.29, 6.05], "Ti73": [6.54, 4.8, 8.0], "Ti75": [2.08, 0.88, 5.62], "Ti76": [7.11, 7.91, 9.5], "Ti89": [0.97, 6.08, 4.51], "Ti92": [4.31, 2.68, 7.36], "Ti96": [9.59, 6.22, 7.22], "Ti102": [1.31, 3.84, 7.08], "Ti103": [0.71, 9.16, 7.89], "Ti104": [9.2, -0.26, 9.68], "Ti105": [2.1, 0.73, 8.74], "Ti106": [5.71, 6.85, 2.42], "Rh108": [2.64, 8.66, 6.36]}}]}